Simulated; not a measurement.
{"formula": "AuO", "space_group": "C2/m", "property": "refractive index and optical absorption", "method": {"name": "r²SCAN+rVV10 by independent particles, moved to HSE06's gap, without excitons, local fields, phonons or spin–orbit coupling", "program": "dft", "known_error": "In our tests on 54 crystals with direct gaps over 1.2 eV, it missed the refractive index measured below the gap by 3% on average, while Abbe numbers were about a quarter too high, and absorption near the edge was often only half the measured."}, "notes": ["Coordinates of k are in the reciprocal axes of the conventional cell."], "caution": "Some of these results are doubtful; see the notes after them.", "values": {"refractive_index_at_long_wavelengths": 3.24, "electronic_permittivity": 11.0, "refractive_index_at_589_nm": 2.62, "refractive_index_at_589_nm_by_polarisation": {"along b": 2.01, "along a": 2.4, "perpendicular to the ab plane": 3.44}, "birefringence_at_long_wavelengths": 1.624, "birefringence_at_589_nm": 1.439, "abbe_number": null, "onset_of_direct_absorption_at_1_per_μm_eV": 1.35, "onset_above_band_gap_eV": 0.62, "onset_of_direct_absorption_at_10_per_μm_eV": 1.38, "direct_absorption_at_589_nm_per_μm": 15, "efficiency_of_an_ideal_solar_cell_0.5_μm_thick_by_direct_absorption_percent": 14.0}, "structure": {"cell": {"a": 6.321, "b": 3.06, "c": 6.227, "beta": 98.06}, "sites": [["Au", "2a", 0, 0, 0], ["Au", "2d", 0, 0.5, 0.5], ["O", "4i", 0.0925, 0, 0.7029]], "relaxed_in": "r²SCAN+rVV10", "starting_structure": "a calculated one, made by putting other elements into a structure from the Materials Project or the Crystallography Open Database and relaxing it with the learned potential PET-OMat"}, "ground_state": {"method": "r²SCAN+rVV10", "program": "dft", "energy_above_hull_meV_per_atom": 63, "magnetic_order": "none"}, "notes_on_the_results": {"notes": ["Every transition is moved up by 0.69 eV, which makes the least direct gap 1.35 eV, as in HSE06. The band gap in HSE06 is 0.73 eV, and without phonons nothing is absorbed between the two.", "The transition across r²SCAN+rVV10's least direct gap, at a point near k = (0, 0.44, 0.5), is allowed: its Kane energy 2|p|²/m is 1.07 eV, as a mean over polarisations.", "Some polarisation reaches 1 per μm at 1.35 eV, and at 1.45 eV all of them do, a spread of 0.10 eV. The first polarisation lies along b and the last at 40° from a, 90° apart.", "Up to 8 eV, the mean ε₂, smoothed by 0.1 eV, has 5 peaks, of which the lowest in energy and the most prominent are 15 at 1.5 eV, 10 at 3.0 eV, 7.0 at 4.9 eV and 6.9 at 6.5 eV.", "Light of 589 nm lies above the direct gap, so the index there is the real part of a complex one, which we haven't tested and which can change fast with the wavelength. The mean index rises by 1.1317 from 656 to 486 nm, for an Abbe number of 1.4, which doesn't count, since the crystal absorbs at or near those wavelengths.", "The mean indices, the absorption, its onsets and the efficiency are from n and k averaged over the three principal polarisations, whose permittivities are the eigenvalues of the complex tensor. The electronic permittivity is the mean of those eigenvalues in the static limit, and so needn't be the mean index squared. At 589 nm the three polarisations have indices of 2.01, 2.46 and 3.41, and coefficients 4πk/λ of 31, 9.4 and 4.8 per μm. The principal polarisations aren't all linear here, so their indices differ from those of linear ones, which give the birefringence. The onsets that are given for single polarisations are for linear ones, which needn't be these. Where the polarisations differ much, a real film or powder can be far from their mean, depending on its grains' size and orientation.", "Sunlight (AM1.5G) offers 58.9 mA/cm² above the band gap of 0.73 eV, of which a film 500 nm thick on a mirror, with no reflection at its front, absorbs 34.6 by direct transitions. With only the radiative loss of a perfect absorber with that gap, a film's efficiency would be 14.0%. With so indirect a gap a real film also absorbs with a phonon's help, as silicon does, and could be far more efficient. That is as uncertain as the absorption near the edge.", "The shift exceeds the gap that it corrects, so the strength of the absorption near the edge is uncertain. Local fields would lower the index and the absorption most for light polarised perpendicular to its layers. In our tests on four layered semiconductors, that index less the one within the layers was 0.2 to 0.6 too high, so a large birefringence may be half the real one, and a small one many times too small or of the wrong sign. If p, d or f levels of Au form a band edge, spin–orbit coupling mixes them, which can shrink the spread between polarisations.", "The onsets share the error of HSE06's gap. In our one test on a compound with trivalent Cu, Ag or Au, the mixed-valent AgO, HSE06's gap was a few tenths of an eV narrower than the measured one. But that measurement is probably of its wider, direct gap, so the test may show no error. HSE06 often overstates other metals' gaps between d levels.", "The remaining notes are on the crystal's structure and ground state.", "The crystal's relaxation moved far from the starting structure.", "Another structure of this formula, one built by analogy with a form of AgO, in space group P2_1/c, lies 40 meV per atom below the crystal.", "In r²SCAN+rVV10, a gap as narrow as this crystal's is often half the real one, or less."]}, "run_times": {"this_property": ["HSE06 single point with band energies (4 atoms, 288 k-points, bands at 6 k-points): 14 s on 16 vCPUs (Intel Xeon).", "r²SCAN+rVV10 single point with independent-particle optics (4 atoms, 576 k-points, 144-point k-mesh for the optics, 39 bands, k·p interpolation between the k-points): 27 s on 4 vCPUs (AMD EPYC).", "r²SCAN+rVV10 single point with independent-particle optics (4 atoms, 576 k-points, 1 k-point for the optics, 7 empty bands): 12 s on 4 vCPUs (AMD EPYC).", "Together these used 6.3 vCPU-minutes."]}}